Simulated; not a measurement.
{"formula": "OsTe2", "space_group": "Pnnm", "property": "relaxed structure and formation energy", "method": {"name": "r²SCAN", "program": "our DFT code", "known_error": "On compounds other than oxides and halides in our tests, it missed measured formation enthalpies by 0.06 eV per atom and volumes by 1.6% on average. Its competing phases and elements may have used one too. Put on one zero, their energies agreed within 0.13 meV per atom in nine of ten, but about one magnetic run in fifty ended in another state."}, "notes": ["A learned potential took the relaxation's first steps, and DFT finished it. No distortion of lower symmetry was looked for, except any that an order of spins or orbitals brings, so the crystal may be unstable against one.", "The values with spin–orbit coupling rest on a further run, with no atom moved. All the others leave it out. In our tests on six compounds, our DFT code and VASP differed by 0.01 eV per atom on average in the coupling's effect on the formation energy.", "The hull is built from a list of measured and predicted phases of these elements, in the same method. Most of those were relaxed by a learned potential and then loosely by DFT, which in a few left the potential's cell as it was.", "In our tests the cohesive energies of 22 transition metals missed by 0.4 eV per atom on average, and a compound carries its elements' errors in proportion.", "The formation energy is relative to hcp Os and trigonal Te."], "caution": "Some of these results are doubtful; see the notes after them.", "structure": {"cell": {"a": 5.32, "b": 6.436, "c": 4.072}, "sites": [["Os", "2a", 0, 0, 0], ["Te", "4g", 0.2224, 0.367, 0]], "relaxed_in": "r²SCAN", "before_relaxation": {"source": "a calculated one from the Materials Cloud three-dimensional crystals database, as copied in the data set Massive Atomic Diversity", "space_group": "Pnnm", "cell": {"a": 5.282, "b": 6.417, "c": 4.075}, "sites": [["Os", "2a", 0, 0, 0], ["Te", "4g", 0.2235, 0.3663, 0]]}}, "values": {"formation_energy_eV_per_atom": -0.146, "energy_above_hull_meV_per_atom": 0, "cohesive_energy_eV_per_atom": 4.37, "band_gap_eV": 0.75, "gap_is_direct": false, "least_direct_gap_eV": 1.18, "density_g_per_cm3": 10.61, "volume_Å3_per_atom": 23.24, "magnetic_order": "none", "formation_energy_with_spin_orbit_eV_per_atom": -0.127, "band_gap_with_spin_orbit_eV": 0.72, "least_direct_gap_with_spin_orbit_eV": 1.25, "dimensions_of_bonding": 3, "is_polar": false, "nearest_neighbours_Å": {"Os–Te": 2.64}, "neighbours": {"Os": "6 Te (2 at 2.64 and 4 at 2.66 Å) [OsTe₆ octahedron, angles 80 to 100°]", "Te": "3 Os (1 at 2.64 and 2 at 2.66 Å) and 1 Te at 2.92 Å"}, "lowest_mixture_of_other_formulas": [{"formula": "Te", "share_of_atoms": 0.667}, {"formula": "Os", "share_of_atoms": 0.333}], "energy_above_that_mixture_meV_per_atom": -146}, "measured": ["Measured on Te2Os (Pa-3): volume 21.81 Å³/atom (diffraction)."], "notes_on_the_results": {"notes": ["Through its 6 Te, Os shares edges with 2 Os, and corners with 8 Os (Os–Te–Os 122°).", "Another structure of this formula, a measured one (COD 8104490) in space group Pa-3, lies 15 meV per atom above the crystal.", "The relaxed crystal is itself among the listed phases, one built by analogy with a form of RuTe₂.", "No moments survive from a start with parallel spins.", "The band gap is indirect, from a point near k = (0.36, 0, 0) to a point near k = (0, 0.25, 0). The least direct gap lies at a point near k = (0, 0.28, 0). Here k is in the reciprocal axes of the conventional cell.", "Without spin–orbit coupling, a narrow gap in r²SCAN of a compound of Sb, Te, Hg or Tl can be too wide as well as too narrow."]}, "run_times": {"relaxation_and_ground_state": ["Our DFT code, r²SCAN single point, 4 runs (6 atoms): from 6 s (80 k-points) to 15 s (384 k-points) on 4 vCPUs (AMD EPYC), summing to 41 s.", "Our DFT code, r²SCAN relaxation (6 atoms, 120 k-points, 7 steps): 16 s on 4 vCPUs (AMD EPYC).", "Our DFT code, r²SCAN single point with band energies, 3 runs (6 atoms, 160 k-points): from 9 s (bands at 37 k-points) to 14 s (bands at 172 k-points) on 4 vCPUs (AMD EPYC), summing to 33 s.", "Our DFT code, r²SCAN+SOC single point with band energies (6 atoms, 80 k-points, bands at 15 k-points): 18 s on 4 vCPUs (AMD EPYC).", "Together these used 7.2 vCPU-minutes."]}}